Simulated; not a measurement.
{"series": "dissociative adsorption, as the face changes (reaction: Si(SiH₃)₄(g) → Si(SiH₃)₃* + SiH₃*; crystal: Si; cover of the other sites: H)", "what_changes": "the face", "about": "These values are gathered from the members' own records, and the series may have further members that aren't given here. A pair of members is compared in the methods that have both. The methods disagree on it if two put it in opposite orders, each by more than any stated margin, and it's otherwise too close to tell if one is within that margin. Signs are counted likewise. A percentage is null where the mean size is within the margin. Agreement between methods doesn't show that they're right.", "quantities": [{"quantity": "the barrier from the lowest earlier minimum on the surface to the saddle, in eV", "methods_and_checks": ["Plane-wave PAW DFT on slabs in VASP 6.6.1, with no zero-point terms. A learned potential proposed the structures, r²SCAN+rVV10 converged them, and any other method is a single point on those. This sort of step missed our check against measurements. Against 3 measured activation energies of hydrides' and HCl's sticking on Si(001) and Ge(001), with zero-point terms added and the lowest of our mechanisms for each, r²SCAN+rVV10 was off by 0.33 eV on average (98% of their mean size), and too low in each. On the same structures the error was 0.26 eV (77%) in HSE06-D3(BJ), 0.21 eV (62%) in rev-vdW-DF2, 0.19 eV (57%) in RPBE. An apparent activation energy of sticking is only a rough measure of the saddle's energy from the gas. These checks, and any counts of repeated searches, are from calculations in our DFT code, another code. On our DFT code's structures for 81 cases, VASP's barriers and energies differed from that code's by a mean 0.016 eV in r²SCAN+rVV10 (1.4% of their mean size), by 0.009 eV or less in HSE06-D3(BJ) and RPBE (under 1%), and by 0.031 eV in rev-vdW-DF2 (3%). In the 38 quickest of 64 cases that were repeated whole, r²SCAN+rVV10's values differed by a median 0.013 eV (1%). But three of those searches ended with another path or site, and had values up to fourfold, or 1.5 eV, apart. RPBE has no dispersion term, so can put a state that dispersion binds, as it does a large adsorbed molecule, far too high. The methods' agreement is therefore also counted without it. A value “on a cluster” is a hybrid's on the slab, corrected to the named method on a cluster that is cut from it, and so isn't independent of that hybrid's."], "members": [{"member": "(001)-2×1, at the two atoms of one dimer (bare Si and bare Si)", "r²SCAN+rVV10": 0.45, "HSE06-D3(BJ)": 0.47, "rev-vdW-DF2": 0.45, "RPBE": 0.86, "ωB97M-V on a cluster": 0.85}, {"member": "(110), at two bonded surface atoms (bare Si and bare Si)", "r²SCAN+rVV10": 0.58, "HSE06-D3(BJ)": 0.61, "rev-vdW-DF2": 0.59, "RPBE": 0.83, "ωB97M-V on a cluster": 0.86}], "agreement": {"margin": 0.03, "all methods but RPBE and ωB97M-V on a cluster": {"on_each_member's_sign": {"agree": 2, "disagree": 0}, "on_each_pair's_order": {"agree": 1, "disagree": 0}}, "all methods": {"on_each_member's_sign": {"agree": 2, "disagree": 0}, "on_each_pair's_order": {"agree": 0, "disagree": 0, "too_close_to_tell": 1}}, "HSE06-D3(BJ) against r²SCAN+rVV10": {"on_each_member's_sign": {"agree": 2, "disagree": 0}, "on_each_pair's_order": {"agree": 1, "disagree": 0}, "mean_difference": 0.025, "mean_absolute_difference_as_percent_of_the_mean_size": 4.9, "mean_absolute_difference_in_changes_between_members_as_percent_of_their_mean_size": 7.7}, "rev-vdW-DF2 against r²SCAN+rVV10": {"on_each_member's_sign": {"agree": 2, "disagree": 0}, "on_each_pair's_order": {"agree": 1, "disagree": 0}, "mean_difference": 0.005, "mean_absolute_difference_as_percent_of_the_mean_size": 1.0, "mean_absolute_difference_in_changes_between_members_as_percent_of_their_mean_size": 7.7}, "RPBE against r²SCAN+rVV10": {"on_each_member's_sign": {"agree": 2, "disagree": 0}, "on_each_pair's_order": {"agree": 0, "disagree": 0, "too_close_to_tell": 1}, "mean_difference": 0.33, "mean_absolute_difference_as_percent_of_the_mean_size": 64.1, "mean_absolute_difference_in_changes_between_members_as_percent_of_their_mean_size": 123.1}, "ωB97M-V on a cluster against r²SCAN+rVV10": {"on_each_member's_sign": {"agree": 2, "disagree": 0}, "on_each_pair's_order": {"agree": 0, "disagree": 0, "too_close_to_tell": 1}, "mean_difference": 0.34, "mean_absolute_difference_as_percent_of_the_mean_size": 66.0, "mean_absolute_difference_in_changes_between_members_as_percent_of_their_mean_size": 92.3}}}, {"quantity": "the largest rise on the whole way from the reactants to the products, any desorption included, in eV", "methods_and_checks": ["Plane-wave PAW DFT on slabs in VASP 6.6.1, with no zero-point terms. A learned potential proposed the structures, r²SCAN+rVV10 converged them, and any other method is a single point on those. This sort of step missed our check against measurements. Against 3 measured activation energies of hydrides' and HCl's sticking on Si(001) and Ge(001), with zero-point terms added and the lowest of our mechanisms for each, r²SCAN+rVV10 was off by 0.33 eV on average (98% of their mean size), and too low in each. On the same structures the error was 0.26 eV (77%) in HSE06-D3(BJ), 0.21 eV (62%) in rev-vdW-DF2, 0.19 eV (57%) in RPBE. An apparent activation energy of sticking is only a rough measure of the saddle's energy from the gas. These checks, and any counts of repeated searches, are from calculations in our DFT code, another code. On our DFT code's structures for 81 cases, VASP's barriers and energies differed from that code's by a mean 0.016 eV in r²SCAN+rVV10 (1.4% of their mean size), by 0.009 eV or less in HSE06-D3(BJ) and RPBE (under 1%), and by 0.031 eV in rev-vdW-DF2 (3%). In the 38 quickest of 64 cases that were repeated whole, r²SCAN+rVV10's values differed by a median 0.013 eV (1%). But three of those searches ended with another path or site, and had values up to fourfold, or 1.5 eV, apart. RPBE has no dispersion term, so can put a state that dispersion binds, as it does a large adsorbed molecule, far too high. The methods' agreement is therefore also counted without it. A value “on a cluster” is a hybrid's on the slab, corrected to the named method on a cluster that is cut from it, and so isn't independent of that hybrid's."], "members": [{"member": "(001)-2×1, at the two atoms of one dimer (bare Si and bare Si)", "r²SCAN+rVV10": 0.45, "HSE06-D3(BJ)": 0.47, "rev-vdW-DF2": 0.45, "RPBE": 1.35, "ωB97M-V on a cluster": 0.85}, {"member": "(110), at two bonded surface atoms (bare Si and bare Si)", "r²SCAN+rVV10": 0.58, "HSE06-D3(BJ)": 0.61, "rev-vdW-DF2": 0.59, "RPBE": 1.2, "ωB97M-V on a cluster": 0.86}], "agreement": {"margin": 0.03, "all methods but RPBE and ωB97M-V on a cluster": {"on_each_member's_sign": {"agree": 2, "disagree": 0}, "on_each_pair's_order": {"agree": 1, "disagree": 0}}, "all methods": {"on_each_member's_sign": {"agree": 2, "disagree": 0}, "on_each_pair's_order": {"agree": 0, "disagree": 1}}, "HSE06-D3(BJ) against r²SCAN+rVV10": {"on_each_member's_sign": {"agree": 2, "disagree": 0}, "on_each_pair's_order": {"agree": 1, "disagree": 0}, "mean_difference": 0.025, "mean_absolute_difference_as_percent_of_the_mean_size": 4.9, "mean_absolute_difference_in_changes_between_members_as_percent_of_their_mean_size": 7.7}, "rev-vdW-DF2 against r²SCAN+rVV10": {"on_each_member's_sign": {"agree": 2, "disagree": 0}, "on_each_pair's_order": {"agree": 1, "disagree": 0}, "mean_difference": 0.005, "mean_absolute_difference_as_percent_of_the_mean_size": 1.0, "mean_absolute_difference_in_changes_between_members_as_percent_of_their_mean_size": 7.7}, "RPBE against r²SCAN+rVV10": {"on_each_member's_sign": {"agree": 2, "disagree": 0}, "on_each_pair's_order": {"agree": 0, "disagree": 1}, "mean_difference": 0.76, "mean_absolute_difference_as_percent_of_the_mean_size": 147.6, "mean_absolute_difference_in_changes_between_members_as_percent_of_their_mean_size": 215.4}, "ωB97M-V on a cluster against r²SCAN+rVV10": {"on_each_member's_sign": {"agree": 2, "disagree": 0}, "on_each_pair's_order": {"agree": 0, "disagree": 0, "too_close_to_tell": 1}, "mean_difference": 0.34, "mean_absolute_difference_as_percent_of_the_mean_size": 66.0, "mean_absolute_difference_in_changes_between_members_as_percent_of_their_mean_size": 92.3}}}, {"quantity": "the saddle's energy from the gas, in eV", "methods_and_checks": ["Plane-wave PAW DFT on slabs in VASP 6.6.1, with no zero-point terms. A learned potential proposed the structures, r²SCAN+rVV10 converged them, and any other method is a single point on those. This sort of step missed our check against measurements. Against 3 measured activation energies of hydrides' and HCl's sticking on Si(001) and Ge(001), with zero-point terms added and the lowest of our mechanisms for each, r²SCAN+rVV10 was off by 0.33 eV on average (98% of their mean size), and too low in each. On the same structures the error was 0.26 eV (77%) in HSE06-D3(BJ), 0.21 eV (62%) in rev-vdW-DF2, 0.19 eV (57%) in RPBE. An apparent activation energy of sticking is only a rough measure of the saddle's energy from the gas. These checks, and any counts of repeated searches, are from calculations in our DFT code, another code. On our DFT code's structures for 81 cases, VASP's barriers and energies differed from that code's by a mean 0.016 eV in r²SCAN+rVV10 (1.4% of their mean size), by 0.009 eV or less in HSE06-D3(BJ) and RPBE (under 1%), and by 0.031 eV in rev-vdW-DF2 (3%). In the 38 quickest of 64 cases that were repeated whole, r²SCAN+rVV10's values differed by a median 0.013 eV (1%). But three of those searches ended with another path or site, and had values up to fourfold, or 1.5 eV, apart. RPBE has no dispersion term, so can put a state that dispersion binds, as it does a large adsorbed molecule, far too high. The methods' agreement is therefore also counted without it. A value “on a cluster” is a hybrid's on the slab, corrected to the named method on a cluster that is cut from it, and so isn't independent of that hybrid's."], "members": [{"member": "(001)-2×1, at the two atoms of one dimer (bare Si and bare Si)", "r²SCAN+rVV10": -0.13, "HSE06-D3(BJ)": -0.42, "rev-vdW-DF2": -0.19, "RPBE": 1.35, "ωB97M-V on a cluster": 0.06}, {"member": "(110), at two bonded surface atoms (bare Si and bare Si)", "r²SCAN+rVV10": -0.11, "HSE06-D3(BJ)": -0.34, "rev-vdW-DF2": -0.15, "RPBE": 1.2, "ωB97M-V on a cluster": 0.04}], "agreement": {"margin": 0.03, "all methods but RPBE and ωB97M-V on a cluster": {"on_each_member's_sign": {"agree": 2, "disagree": 0}, "on_each_pair's_order": {"agree": 0, "disagree": 0, "too_close_to_tell": 1}}, "all methods": {"on_each_member's_sign": {"agree": 0, "disagree": 2}, "on_each_pair's_order": {"agree": 0, "disagree": 1}}, "HSE06-D3(BJ) against r²SCAN+rVV10": {"on_each_member's_sign": {"agree": 2, "disagree": 0}, "on_each_pair's_order": {"agree": 0, "disagree": 0, "too_close_to_tell": 1}, "mean_difference": -0.26, "mean_absolute_difference_as_percent_of_the_mean_size": 216.7, "mean_absolute_difference_in_changes_between_members_as_percent_of_their_mean_size": null}, "rev-vdW-DF2 against r²SCAN+rVV10": {"on_each_member's_sign": {"agree": 2, "disagree": 0}, "on_each_pair's_order": {"agree": 0, "disagree": 0, "too_close_to_tell": 1}, "mean_difference": -0.05, "mean_absolute_difference_as_percent_of_the_mean_size": 41.7, "mean_absolute_difference_in_changes_between_members_as_percent_of_their_mean_size": null}, "RPBE against r²SCAN+rVV10": {"on_each_member's_sign": {"agree": 0, "disagree": 2}, "on_each_pair's_order": {"agree": 0, "disagree": 0, "too_close_to_tell": 1}, "mean_difference": 1.4, "mean_absolute_difference_as_percent_of_the_mean_size": 1162.5, "mean_absolute_difference_in_changes_between_members_as_percent_of_their_mean_size": null}, "ωB97M-V on a cluster against r²SCAN+rVV10": {"on_each_member's_sign": {"agree": 0, "disagree": 2}, "on_each_pair's_order": {"agree": 0, "disagree": 0, "too_close_to_tell": 1}, "mean_difference": 0.17, "mean_absolute_difference_as_percent_of_the_mean_size": 141.7, "mean_absolute_difference_in_changes_between_members_as_percent_of_their_mean_size": null}}}, {"quantity": "the adsorption energy, in eV", "methods_and_checks": ["Plane-wave PAW DFT on slabs in VASP 6.6.1, with no zero-point terms. A learned potential proposed the structures, r²SCAN+rVV10 converged them, and any other method is a single point on those. This sort of step missed our check against measurements. Against 3 measured activation energies of hydrides' and HCl's sticking on Si(001) and Ge(001), with zero-point terms added and the lowest of our mechanisms for each, r²SCAN+rVV10 was off by 0.33 eV on average (98% of their mean size), and too low in each. On the same structures the error was 0.26 eV (77%) in HSE06-D3(BJ), 0.21 eV (62%) in rev-vdW-DF2, 0.19 eV (57%) in RPBE. An apparent activation energy of sticking is only a rough measure of the saddle's energy from the gas. These checks, and any counts of repeated searches, are from calculations in our DFT code, another code. On our DFT code's structures for 81 cases, VASP's barriers and energies differed from that code's by a mean 0.016 eV in r²SCAN+rVV10 (1.4% of their mean size), by 0.009 eV or less in HSE06-D3(BJ) and RPBE (under 1%), and by 0.031 eV in rev-vdW-DF2 (3%). In the 38 quickest of 64 cases that were repeated whole, r²SCAN+rVV10's values differed by a median 0.013 eV (1%). But three of those searches ended with another path or site, and had values up to fourfold, or 1.5 eV, apart. RPBE has no dispersion term, so can put a state that dispersion binds, as it does a large adsorbed molecule, far too high. The methods' agreement is therefore also counted without it. A value “on a cluster” is a hybrid's on the slab, corrected to the named method on a cluster that is cut from it, and so isn't independent of that hybrid's."], "members": [{"member": "(001)-2×1, at the two atoms of one dimer (bare Si and bare Si)", "r²SCAN+rVV10": -0.58, "HSE06-D3(BJ)": -0.89, "rev-vdW-DF2": -0.65, "RPBE": 0.48, "ωB97M-V on a cluster": -0.79}, {"member": "(110), at two bonded surface atoms (bare Si and bare Si)", "r²SCAN+rVV10": -0.7, "HSE06-D3(BJ)": -0.95, "rev-vdW-DF2": -0.74, "RPBE": 0.37, "ωB97M-V on a cluster": -0.83}], "agreement": {"margin": 0.03, "all methods but RPBE and ωB97M-V on a cluster": {"on_each_member's_sign": {"agree": 2, "disagree": 0}, "on_each_pair's_order": {"agree": 1, "disagree": 0}}, "all methods": {"on_each_member's_sign": {"agree": 0, "disagree": 2}, "on_each_pair's_order": {"agree": 1, "disagree": 0}}, "HSE06-D3(BJ) against r²SCAN+rVV10": {"on_each_member's_sign": {"agree": 2, "disagree": 0}, "on_each_pair's_order": {"agree": 1, "disagree": 0}, "mean_difference": -0.28, "mean_absolute_difference_as_percent_of_the_mean_size": 43.8, "mean_absolute_difference_in_changes_between_members_as_percent_of_their_mean_size": 50.0}, "rev-vdW-DF2 against r²SCAN+rVV10": {"on_each_member's_sign": {"agree": 2, "disagree": 0}, "on_each_pair's_order": {"agree": 1, "disagree": 0}, "mean_difference": -0.055, "mean_absolute_difference_as_percent_of_the_mean_size": 8.6, "mean_absolute_difference_in_changes_between_members_as_percent_of_their_mean_size": 25.0}, "RPBE against r²SCAN+rVV10": {"on_each_member's_sign": {"agree": 0, "disagree": 2}, "on_each_pair's_order": {"agree": 1, "disagree": 0}, "mean_difference": 1.06, "mean_absolute_difference_as_percent_of_the_mean_size": 166.4, "mean_absolute_difference_in_changes_between_members_as_percent_of_their_mean_size": 8.3}, "ωB97M-V on a cluster against r²SCAN+rVV10": {"on_each_member's_sign": {"agree": 2, "disagree": 0}, "on_each_pair's_order": {"agree": 1, "disagree": 0}, "mean_difference": -0.17, "mean_absolute_difference_as_percent_of_the_mean_size": 26.6, "mean_absolute_difference_in_changes_between_members_as_percent_of_their_mean_size": 66.7}}}, {"quantity": "the reaction energy, in eV", "methods_and_checks": ["Plane-wave PAW DFT on slabs in VASP 6.6.1, with no zero-point terms. A learned potential proposed the structures, r²SCAN+rVV10 converged them, and any other method is a single point on those. This sort of step missed our check against measurements. Against 3 measured activation energies of hydrides' and HCl's sticking on Si(001) and Ge(001), with zero-point terms added and the lowest of our mechanisms for each, r²SCAN+rVV10 was off by 0.33 eV on average (98% of their mean size), and too low in each. On the same structures the error was 0.26 eV (77%) in HSE06-D3(BJ), 0.21 eV (62%) in rev-vdW-DF2, 0.19 eV (57%) in RPBE. An apparent activation energy of sticking is only a rough measure of the saddle's energy from the gas. These checks, and any counts of repeated searches, are from calculations in our DFT code, another code. On our DFT code's structures for 81 cases, VASP's barriers and energies differed from that code's by a mean 0.016 eV in r²SCAN+rVV10 (1.4% of their mean size), by 0.009 eV or less in HSE06-D3(BJ) and RPBE (under 1%), and by 0.031 eV in rev-vdW-DF2 (3%). In the 38 quickest of 64 cases that were repeated whole, r²SCAN+rVV10's values differed by a median 0.013 eV (1%). But three of those searches ended with another path or site, and had values up to fourfold, or 1.5 eV, apart. RPBE has no dispersion term, so can put a state that dispersion binds, as it does a large adsorbed molecule, far too high. The methods' agreement is therefore also counted without it. A value “on a cluster” is a hybrid's on the slab, corrected to the named method on a cluster that is cut from it, and so isn't independent of that hybrid's."], "members": [{"member": "(001)-2×1, at the two atoms of one dimer (bare Si and bare Si)", "r²SCAN+rVV10": -2.86, "HSE06-D3(BJ)": -3.24, "rev-vdW-DF2": -2.75, "RPBE": -1.24, "ωB97M-V on a cluster": -3.12}, {"member": "(110), at two bonded surface atoms (bare Si and bare Si)", "r²SCAN+rVV10": -2.55, "HSE06-D3(BJ)": -2.89, "rev-vdW-DF2": -2.42, "RPBE": -0.82}], "agreement": {"margin": 0.03, "all methods but RPBE and ωB97M-V on a cluster": {"on_each_member's_sign": {"agree": 2, "disagree": 0}, "on_each_pair's_order": {"agree": 1, "disagree": 0}}, "all methods": {"on_each_member's_sign": {"agree": 2, "disagree": 0}, "on_each_pair's_order": {"agree": 1, "disagree": 0}}, "HSE06-D3(BJ) against r²SCAN+rVV10": {"on_each_member's_sign": {"agree": 2, "disagree": 0}, "on_each_pair's_order": {"agree": 1, "disagree": 0}, "mean_difference": -0.36, "mean_absolute_difference_as_percent_of_the_mean_size": 13.3, "mean_absolute_difference_in_changes_between_members_as_percent_of_their_mean_size": 12.9}, "rev-vdW-DF2 against r²SCAN+rVV10": {"on_each_member's_sign": {"agree": 2, "disagree": 0}, "on_each_pair's_order": {"agree": 1, "disagree": 0}, "mean_difference": 0.12, "mean_absolute_difference_as_percent_of_the_mean_size": 4.4, "mean_absolute_difference_in_changes_between_members_as_percent_of_their_mean_size": 6.5}, "RPBE against r²SCAN+rVV10": {"on_each_member's_sign": {"agree": 2, "disagree": 0}, "on_each_pair's_order": {"agree": 1, "disagree": 0}, "mean_difference": 1.67, "mean_absolute_difference_as_percent_of_the_mean_size": 61.9, "mean_absolute_difference_in_changes_between_members_as_percent_of_their_mean_size": 35.5}}}]}